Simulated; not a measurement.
{"formula": "Cs4La3PuO8", "space_group": "R-3m", "property": "effective masses", "method": {"name": "r²SCAN without spin–orbit coupling or phonons, as the bare bands' conductivity masses, averaged over each edge's carriers at 300 K", "program": "The DFT code and BoltzTraP2 26.3.1"}, "notes": ["A carrier's mass is the harmonic mean over directions.", "The distance to the next band is the least at one k-point, among the states within 0.1 eV of the edge.", "The masses are averaged over magnetic domains.", "A density-of-states mass is that of one band with both spins which would hold as many carriers.", "The moments are held in their order, which a real crystal may have lost at 300 K. Another order, even of nearly the same energy, can halve or double a heavy mass.", "Values are capped at 50 mₑ. A heavier mass is only rough, and the interpolation's noise can make it far too light.", "The calculated cell is nearly 4 copies of a smaller one. That folds the bands, so the next band can be the same one, brought from another wavevector.", "In reality an actinide's 5f bands are much changed by spin–orbit coupling and by correlation, which are left out, so the figures for any edge that is made of them are only a rough guide.", "The remaining notes are on the crystal's structure and ground state.", "A partly filled 5f shell has several states in r²SCAN, and a calculation can end in one that is up to 0.1 eV per atom above the lowest, with another gap and another ranking of the magnetic orders.", "r²SCAN puts the filled 5f levels of plutonium too high and the empty ones too low, so the real gap may be much wider than r²SCAN's, as it was by 1.5 to 2 eV in our tests of three dioxides.", "With spin–orbit coupling a gap in r²SCAN is usually too narrow, so it needn't be nearer the real one than the gap without.", "r²SCAN can choose the wrong magnetic order, or give one to a crystal that really has none."], "caution": "Some of these results are doubtful; see the notes after them.", "structure": {"cell": {"a": 7.485, "c": 20.653}, "sites": [["Cs", "3a", 0, 0, 0], ["Cs", "9e", 0.5, 0, 0], ["La", "9d", 0.5, 0, 0.5], ["Pu", "3b", 0, 0, 0.5], ["O", "6c", 0, 0, 0.2234], ["O", "18h", 0.1632, 0.8368, 0.5565]], "relaxed_in": "r²SCAN", "starting_structure": "a calculated one from the Alexandria database"}, "values": {"electron_mass_mₑ": 0.55, "electron_masses_by_direction_mₑ": {"in the ab plane": 0.49, "along c": 0.75}, "electron_density_of_states_mass_mₑ": 0.63, "effective_density_of_conduction_states_at_300_K_per_cm3": 1.3e+19, "distance_to_the_next_conduction_band_of_its_spin_eV": 0.0, "distance_to_the_conduction_bottom_of_the_other_spin_eV": 0.03, "hole_mass_mₑ": "over 50", "hole_masses_by_direction_mₑ": {"in the ab plane": "over 50", "along c": 27}, "hole_density_of_states_mass_mₑ": 8.3, "effective_density_of_valence_states_at_300_K_per_cm3": 6e+20, "distance_to_the_next_valence_band_of_its_spin_eV": 0.11, "distance_to_the_valence_top_of_the_other_spin_eV": 2.87}, "ground_state": {"method": "r²SCAN", "program": "dft", "energy_above_hull_meV_per_atom": 17, "magnetic_order": "ferromagnetic", "kind_of_order_is_decided_in_this_method": false}, "notes_on_the_results": {"notes": ["Spin–orbit coupling, which is left out, takes much of r²SCAN's gap, so the real masses may be far from these, and even several times lighter.", "Two bands of one spin meet at the conduction bottom, to within 5 meV.", "Holes: 95 mₑ in the ab plane and 26.9 along c, with a harmonic mean of 52. Their density-of-states mass, that of one band with both spins which would hold as many carriers as all their valleys do, is 8.32 mₑ. At the edge's own wavevector, the next band of its spin lies 0.11 eV lower. Among the states within 0.1 eV of the edge, that vertical distance is no smaller. The other spin's edge lies about 2.87 eV lower.", "The gap of these bands, 0.13 eV, is well under HSE06's, 1.50, so their edges may be other states than the real ones, or have other shapes.", "The remaining notes are on the crystal's structure and ground state.", "The ground state's moments on plutonium are the spins alone, without the orbital moments that spin–orbit coupling brings. The real moments on plutonium, and their order, may be quite different, or they may vanish.", "The magnetic order is undecided, since the lowest states are too close to rank with confidence. The spins lie 7.5 Å or more apart and hardly couple, so they would be paramagnetic at all but the lowest temperatures.", "A distortion to a lower symmetry strains the crystal by up to 0.2% and shifts atoms by up to 0.01 Å, which is averaged out in the structure that is given."], "on_the_method": {"known_error": "We have no test on magnets or on bands as narrow as its holes', whose masses depend strongly on the functional, and whose real carriers often hop as small polarons."}}, "run_times": {"this_property": ["r²SCAN single point with band energies, 6 runs (16 atoms, 120 k-points, spin-polarised): from 48 s (bands at 46 k-points) to 3.1 min (bands at 320 k-points) on 16 vCPUs, summing to 12 min.", "BoltzTraP2, band interpolation and Boltzmann transport (16 atoms, 9 bands, 591 irreducible k-points): 25 s on 4 vCPUs (AMD EPYC).", "Together these used 3.2 vCPU-hours."]}}